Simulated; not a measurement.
{"formula": "Ni2Pd4P3", "space_group": "Amm2", "property": "optical response and colour of a metal", "method": {"name": "r²SCAN", "program": "dft", "known_error": "In our tests on 21 metals, its reflectance near 633 nm missed the measured one by 4 percentage points in the median, but by 19 to 28 in copper, TiN and AuAl₂, and in an earlier test by 38 in VN."}, "notes": ["The spectrum is that of independent particles, without local fields or spin–orbit coupling. The free electrons' damping isn't calculated, but taken as 0.1 eV. The transitions between bands are smeared by 0.1 eV, and their lifetimes, which would smooth peaks and dips, are left out.", "A reflectance is a flat surface's at normal incidence, and the colour is that of its mirror reflection in daylight. They and ε are means over polarisations. The film is free-standing and has that mean ε, and the sunlight is AM1.5G. The sphere is far smaller than the wavelength, and a value for a range is a mean over photon energy.", "The lowest plasmon is taken as the first energy at which ε₁ rises through zero with an ε₂ under 2, or under 5 if that zero is sharp. The strongest peak of energy loss can lie far higher. Over 8 eV ε₁ often grazes zero, so the plasmon can be many eV wide, and another zero could have counted. Its energy hasn't been tested against measurement."], "structure": {"cell": {"a": 3.661, "b": 10.16, "c": 6.4}, "sites": [["Ni", "4d", 0, 0.1297, 0], ["Pd", "2a", 0, 0, 0.3936], ["Pd", "2b", 0.5, 0, 0.7368], ["Pd", "4e", 0.5, 0.2062, 0.3057], ["P", "2b", 0.5, 0, 0.1085], ["P", "4d", 0, 0.1702, 0.6471]], "relaxed_in": "r²SCAN", "starting_structure": "a calculated one, made by putting other elements into a structure from the Materials Project or the Crystallography Open Database and relaxing it with the learned potential PET-OMat"}, "values": {"unscreened_plasma_energy_of_free_electrons_eV": 3.89, "least_unscreened_plasma_energy_over_polarisations_eV": 3.66, "polarisation_of_plasmon_and_onset": "along b", "lowest_plasmon_eV": 18.59, "interband_onset_eV": null, "reflectance_percent": {"450 nm": 44, "550 nm": 49, "633 nm": 53, "650 nm": 53}, "permittivity_at_633_nm": {"ε1": -0.37, "ε2": 19}, "interband_ε2": {"0.5 eV": 52, "0.75 eV": 28, "1 eV": 23, "1.25 eV": 24, "1.5 eV": 21, "2 eV": 18, "3 eV": 11, "5 eV": 7.8}, "plasmonic_quality_−ε1/ε2_at_633_nm": 0.02, "colour_CIELAB": {"L*": 76, "a*": 1, "b*": 6, "C*": 6}, "sunlight_absorbed_by_an_opaque_piece_percent": 45, "daylight_through_a_10_nm_film_percent": 28, "width_of_hyperbolic_range_eV": 0.0, "absorption_of_a_small_sphere_in_water_um2_per_um3": {"400 to 700 nm": 17, "700 to 1350 nm": 6.2}, "mean_interband_ε2_from_800_to_2500_nm": 26}, "ground_state": {"method": "r²SCAN", "program": "dft", "energy_above_hull_meV_per_atom": 55, "magnetic_order": "none"}, "notes_on_the_results": {"notes": ["The free electrons' plasma energy is 3.89 eV (3.7 along a, 4.1 along b and 3.9 along c). The plasmon is given for light polarised along b, where the crystal conducts best. That polarisation's ε₁ first rises through zero at 0.96 eV, but with an ε₂ of 22 that is too damped to count as a plasmon. The lowest zero that is sharp, or has little loss, is the plasmon at 18.59 eV.", "For light polarised along b, the ε₂ of the transitions between bands is already over 1 at 0.3 eV, the lowest energy that is looked at, so no onset is given. A clear window, in which it stays under 1 just above the plasmon, is looked for only where the plasmon lies under 5 eV.", "At 633 nm, by axis, ε is −1.3 + 14i along a, −0.80 + 21i along b and 0.99 + 21i along c. Depending on the polarisation, it reflects 50% along a, 55% along b and 53% along c, a contrast of 6 points by the unrounded values.", "The absorption of a small sphere of it in water has no strong, clear peak between 0.5 and 5 eV, but rises to 53 μm² per μm³ by 5 eV. The sphere's plasmon needs ε₁ near −3.5 and a small ε₂.", "From 0.97 eV to 2.06 eV, ε₁ is negative for one polarisation and positive for another, and that is the widest of several such stretches. But to count as hyperbolic it has to be larger in size than ε₂ in both, and no such range is 0.05 eV wide. Within that stretch it comes nearest at 1.20 eV, where ε is −6.2 + 22i along a, 6.0 + 25i along b and −0.97 + 26i along c."]}, "run_times": {"this_property": ["r²SCAN single point with independent-particle optics (9 atoms, 480 k-points, 240-point k-mesh for the optics, 132 bands, k·p interpolation between the k-points): 2.5 min on 4 vCPUs (AMD EPYC)."]}}